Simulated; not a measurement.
{"formula": "Zr3Co2Ga4", "space_group": "C2/m", "property": "altermagnetism and spin splitting", "method": {"name": "r²SCAN", "program": "dft", "known_error": "Its classing of a given order agreed with a second analysis for all 137 antiferromagnets in our tests, so it is as sure as the calculated order and structure."}, "notes": ["In the calculated order, spins are opposed in half of the Co–Co pairs at 2.98 Å and in all at 4.10 Å. The real crystal's pattern can be another.", "The remaining notes are on the crystal's structure and ground state.", "r²SCAN puts the magnetic metals Cr, Fe and Co too low in energy beside many of their compounds, so one that has been made can seem unstable, most of all where that element is among its competing phases.", "r²SCAN can give a metal moments that are too large, or that the real one lacks, and can choose the wrong order."], "caution": "The crystal's structure or ground state is in some doubt; see the notes after the results.", "values": {"is_altermagnet": false, "largest_spin_moment_within_a_sphere_μB": 1.42}, "structure": {"cell": {"a": 9.987, "b": 4.1, "c": 7.852, "beta": 110.27}, "sites": [["Zr", "2a", 0, 0, 0], ["Zr", "4i", 0.3593, 0, 0.3174], ["Co", "4i", 0.3174, 0, 0.642], ["Ga", "4i", 0.0795, 0, 0.3952], ["Ga", "4i", 0.2878, 0, 0.9314]], "relaxed_in": "r²SCAN", "starting_structure": "a calculated one from the Alexandria database"}, "ground_state": {"method": "r²SCAN", "program": "dft", "energy_above_hull_meV_per_atom": 35, "magnetic_order": "antiferromagnetic"}, "notes_on_the_results": {"notes": ["It isn't an altermagnet, since a translation takes one spin's atoms to the other's, which makes the two spins' bands the same at every k-point. None of the orders that were searched is one.", "The remaining notes are on the crystal's structure and ground state.", "The crystal lies 35 meV per atom above another structure of this formula, one built by analogy with a form of Tm₃Co₂In₄, in space group P-6."]}}